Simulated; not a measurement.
{"property": "capture of carriers at a defect's level", "host": "β-Si₃N₄", "formula": "Si3N4", "space_group": "P6_3/m", "defect": "Hf on a site of Si next to a vacancy of Si", "symbol": "Hf_Si–v_Si", "level": "(-2/-3)", "method": "Every value is calculated by DFT, and not measured, in our plane-wave PAW DFT code. Each is under its method's name: the screened hybrid HSE06; DD-r²SCAN, which is r²SCAN with a share of 1/ε∞ = 0.248 of unscreened exact exchange; the middle-range hybrid HISS; or plain r²SCAN, whose gap is too narrow. The cell has 168 sites, on r²SCAN's lattice, with one mean-value k-point and smooth cutoffs centred on 480 eV (HSE06 and HISS) and 510 eV (DD-r²SCAN and r²SCAN). Each charge's start came from a search of many sites, shapes and spins in r²SCAN and HSE06, on an earlier build. HSE06 relaxed those starts. To find two states that a downhill path joins, one charge's structure is then given the other charge and relaxed. Each method relaxed both states at those spins, and followed each along the line through the minima, with closed shells kept unpolarised. Lower electronic states were searched for at both minima's structures, and not at the other points. The points take a looser SCF tolerance than the default, which moved a test's energy by under 0.2 meV. Where the carrier leaves its orbital on the defect, the difference of the two curves is extended as a straight line. Levels have Kumagai and Oba's correction (Phys. Rev. B 89, 195205), and count from that method's own band edges. The ions beyond the cell are added, as a second vibration that a point charge displaces, to the relaxation energies, Huang–Rhys factors, light, barriers and cross-sections. Cross-sections follow Alkauskas, Yan and Van de Walle (Phys. Rev. B 90, 075202), on each method's anharmonic curves. All take HSE06's electron–phonon coupling with the bands within 26 meV of the edge, uncorrected for the cell's charge, and a point charge's Sommerfeld factor at HSE06's harmonic mean mass. That analysis is by our own code. There is no spin–orbit coupling, dispersion term, vibrational entropy or narrowing of the gap by vibrations.", "lab_check": {"result": "This kind missed most of the marks that were set before it was compared with measurements. Only its levels passed. The figures are HSE06's, mostly for Si, Ge and GaN, and no gate oxide or silicon nitride was checked.", "levels": "Passed in HSE06 and DD-r²SCAN, and missed in the other two. 55 of 57 were found, and missed by 0.13 eV on average (10% of the gap), and by up to 0.67. DD-r²SCAN's missed by 0.13, HISS's by 0.18 and r²SCAN's by 0.28. Differences within a host missed by 0.14 eV, which is 90% of their mean size, though those over 0.2 eV had the right sign in 93% of pairs. The only three in oxides (Ga₂O₃ and ZnO) were all about 0.4 eV too shallow (34 to 71% of their depth). HSE06's gaps of GaN and AlN are 8% too narrow, and the other hybrids' 5 to 16% too wide. Oxides' gaps may be further off.", "relaxation_energies": "Missed. 20 were too large by 0.17 eV on average (53% of the measured mean), as an offset and not a factor, and the other hybrids' were larger still. In GaN about 0.07 eV of that comes from how the measured ones are defined. Changes within a host were good to 28%, and those over 0.1 eV had the right sign in 96% of pairs. Ten phonon energies were 37% too low, largely as they leave out the ions beyond the cell.", "light": "Missed. All 16 energies were too low, by 0.45 eV on average (17%; DD-r²SCAN's missed by 12% and HISS's by 11%) and by up to 1.3 in ZnO, though changes over 0.2 eV within a host all had the right sign. Ten widths in GaN were within 11% on average, but their order was unreliable.", "cross_sections": "Missed badly. 30 of 44 got a value. The 16 that release under three times their relaxation energy were off by a median factor of 10, and by up to 10⁵. The other 14 were off by a median factor of about 6,000, and by up to 10¹⁰ or more, nearly all too low, as were all 7 at attractive centres.", "barriers": "Missed. The cross-sections' own had a value for only 11, which missed by 0.02 eV on average, or as much as their size. Of the 16 classical barriers on the curves, 8 were under 0.1 eV, and the rest were 0.12 to 2.3 eV. So a high barrier or a small cross-section here doesn't show that the real capture is slow."}, "known_error": "A random sample, of 69 levels of 25 defects, was repeated in HSE06 in a cell about twice as large, at one k-point. In gaps over 2 eV the levels moved by 0.3% of the gap on average, the relaxation energies by 1.5% of their mean and the barriers by 5% of theirs. In narrower gaps those were 1.3%, 7% and 27%, the last mostly in a few cases. Cross-sections typically moved under twofold, but at worst by over 10⁵ (in Ge). By the later, fuller set of those repeats, about one in nine distances between the minima, and one in seven Huang–Rhys factors, moved by 10% or more. Searching 26 crossings in all coordinates changed their barriers by about 20% of their mean, and lowered 5 by over 0.1 eV. In a small cell, VASP's HSE06 repeated 172 sums of the two relaxation energies to 0.3% of their mean in the wider gaps, and to 0.5% in the narrower. In one more it ended in another electronic state, and was 55% higher. A barrier that rests on an extended curve is rough. Searching 61 defects again, with three times the random moves, found a lower state at 7 of their 183 stable charges (4%).", "definitions": "Q is the mass-weighted distance along the straight line from the higher charge's minimum (x = 0) to the lower's (x = 1). A charge's relaxation energy is its energy at the other's structure above its own minimum. Its phonon energy is from the cell's curvature along Q about that minimum, and its Huang–Rhys factor counts the phonons in its relaxation. A barrier on the curves is the least classical energy at which the two states meet, with the carrier at its band's edge. Tunnelling or a crossing off the line can make a real activation energy far lower, and a repulsive centre's field adds to it. Marcus's is (released − λ)²/4λ, for the mean relaxation energy λ, where the two are within twofold. A capture is inverted if it releases more than the final charge's relaxation energy. Light's energies are vertical ones, between the level and that band's edge. They're given where they lie in the gap and both charges keep the carrier on the defect, and don't show that it glows. A width is at half height, for a Gaussian. It takes one vibration along the line for all those in the cell, and so is narrower than they would give wherever soft and stiff ones both take part. A cross-section is for direct capture by many phonons alone, into one final structure, and is the coefficient over √(3kT/m), with the density-of-states mass. It leaves out capture through excited or hydrogen-like states, other vibrations, Auger capture and light, so a real one can be far larger. The carrier is taken to be in its band, though many oxides trap holes by themselves. A host's atom between the sites, with an empty site beside it, has sometimes just swung aside by about 1 Å, with its bonds whole. A small v is a vacancy.", "notes_with_values_in_HSE06_unless_they_name_another_method": ["Some of these results are doubtful; see the notes after them."], "band_gap_eV": {"HSE06": 5.77, "DD-r²SCAN": 6.95, "HISS": 6.62, "r²SCAN": 4.99}, "level_above_valence_band_eV": {"HSE06": 4.51, "DD-r²SCAN": 4.96, "HISS": 5.01, "r²SCAN": 3.81}, "distance_between_the_minima_u½Å": {"HSE06": 4.95, "DD-r²SCAN": 5.25, "HISS": 5.17, "r²SCAN": 5.06}, "longest_move_of_an_atom_Å": {"HSE06": 0.31, "DD-r²SCAN": 0.33, "HISS": 0.33, "r²SCAN": 0.32}, "part_of_each_relaxation_energy_from_ions_beyond_the_cell_eV": 0.21, "states": [{"charge": -2, "net_spin_μB": 0, "structure_in_HSE06": "One N lies between the sites, with 1 N at 1.45 Å, 1 Si at 1.77 Å and 1 Hf at 2.00 Å. One Hf lies 0.99 Å from a 3-fold site of N, with 6 N at 2.00 to 2.56 Å. A 4-fold site of Si is empty, 1.37 Å from the N and 1.95 Å from the Hf. A 4-fold site of Si is empty, 2.87 Å from the N and 1.04 Å from the Hf. The two empty sites are 3.00 Å apart. Those two atoms are 2.00 Å apart.", "relaxation_energy_eV": {"HSE06": 1.47, "DD-r²SCAN": 1.55, "HISS": 1.61, "r²SCAN": 1.4}, "phonon_energy_meV": {"HSE06": 22, "DD-r²SCAN": 22, "HISS": 23, "r²SCAN": 22}, "Huang_Rhys_factor": {"HSE06": 58.0, "DD-r²SCAN": 63.0, "HISS": 64.0, "r²SCAN": 57.0}}, {"charge": -3, "net_spin_μB": 1, "structure_in_HSE06": "One N lies between the sites, with 1 N at 1.44 Å, 1 Si at 1.79 Å and 1 Hf at 1.98 Å. One Hf lies 0.91 Å from a 3-fold site of N, with 6 N at 1.98 to 2.65 Å. A 4-fold site of Si is empty, 1.31 Å from the N and 1.63 Å from the Hf. A 4-fold site of Si is empty, 3.12 Å from the N and 1.37 Å from the Hf. The two empty sites are 3.00 Å apart. Those two atoms are 1.98 Å apart.", "relaxation_energy_eV": {"HSE06": 1.28, "DD-r²SCAN": 1.38, "HISS": 1.34, "r²SCAN": 1.29}, "phonon_energy_meV": {"HSE06": 22, "DD-r²SCAN": 21, "HISS": 22, "r²SCAN": 21}, "Huang_Rhys_factor": {"HSE06": 51.0, "DD-r²SCAN": 57.0, "HISS": 54.0, "r²SCAN": 53.0}}], "electron_capture": {"reaction": "Hf_Si–v_Si(-2) + e⁻ → Hf_Si–v_Si(-3)", "centre": "repulsive", "energy_released_eV": {"HSE06": 1.26, "DD-r²SCAN": 2.0, "HISS": 1.61, "r²SCAN": 1.18}, "barrier_rests_on_an_extended_curve_in": "HSE06, DD-r²SCAN, HISS and r²SCAN", "barrier_on_the_curves_eV": {"HSE06": 0.0, "DD-r²SCAN": 0.05, "HISS": 0.0, "r²SCAN": 0.01}, "Marcus's_barrier_eV": {"HSE06": 0.0, "DD-r²SCAN": 0.05, "HISS": 0.0, "r²SCAN": 0.01}, "emitted_light_eV": {"DD-r²SCAN": 0.61, "HISS": 0.28}, "absorbed_light_that_frees_the_carrier_eV": {"HSE06": 2.73, "DD-r²SCAN": 3.54, "HISS": 3.22, "r²SCAN": 2.58}, "doubts_on_the_cross_section": "A point charge overstates the repulsion of so heavy or weakly screened a carrier.", "direct_multiphonon_cross_section_at_300_K_cm²": {"HSE06": 2e-19, "DD-r²SCAN": 7.9e-20, "HISS": 2.4e-19, "r²SCAN": 1.9e-19}, "its_range_among_the_hybrids_in_decades": 0.5, "in_HSE06": {"coupling_eV_per_u½Å": 0.023, "coupling_taken_at": "Hf_Si–v_Si(-3)", "Sommerfeld_factor_at_300_K": 1.1e-05, "coefficient_at_300_K_cm³_per_s": 2.7e-12, "cross_section_cm²": {"150 K": 7.4e-21, "450 K": 8.6e-19}, "its_activation_energy_near_300_K_eV": 0.1}}, "hole_capture": {"reaction": "Hf_Si–v_Si(-3) + h⁺ → Hf_Si–v_Si(-2)", "centre": "attractive", "energy_released_eV": {"HSE06": 4.51, "DD-r²SCAN": 4.96, "HISS": 5.01, "r²SCAN": 3.81}, "barrier_rests_on_an_extended_curve_in": "HSE06, DD-r²SCAN, HISS and r²SCAN", "barrier_on_the_curves_eV": {"HSE06": "over 2.5", "DD-r²SCAN": "over 2.5", "HISS": "over 2.5"}, "Marcus's_barrier_eV": {"HSE06": 1.79, "DD-r²SCAN": 2.08, "HISS": 2.12, "r²SCAN": 1.13}, "emitted_light_eV": {"HSE06": 3.04, "DD-r²SCAN": 3.41, "HISS": 3.4, "r²SCAN": 2.41}, "its_width_at_0_K_eV": {"HSE06": 0.52, "DD-r²SCAN": 0.52, "HISS": 0.53, "r²SCAN": 0.5}, "absorbed_light_that_frees_the_carrier_eV": {"DD-r²SCAN": 6.34, "HISS": 6.35}, "doubts_on_the_cross_section": "In HSE06 the capture releases over three times its relaxation energy, where one vibration gives far too little, and other routes usually take over. An attractive centre often captures much faster through its hydrogen-like states.", "direct_multiphonon_cross_section_at_300_K_cm²": {"HSE06": "under 1e-24", "DD-r²SCAN": "under 1e-24", "HISS": "under 1e-24", "r²SCAN": 1.7e-24}, "in_HSE06": {"coupling_eV_per_u½Å": 0.034, "coupling_taken_at": "Hf_Si–v_Si(-3)", "Sommerfeld_factor_at_300_K": 62.0}}, "agreement_between_methods": {"the_level_lies": {"in the gap's upper half": "HSE06, DD-r²SCAN, HISS and r²SCAN"}, "the_lower_barrier_on_the_curves_is": {"the electron's": "HSE06, DD-r²SCAN, HISS and r²SCAN"}, "the_electron's_capture_is": {"not inverted": "HSE06 and r²SCAN", "inverted": "DD-r²SCAN and HISS"}, "the_hole's_capture_is": {"inverted": "HSE06, DD-r²SCAN, HISS and r²SCAN"}, "range_of_λ_among_the_hybrids_as_percent_of_its_mean": 7}, "atoms_in_HSE06": {"orbital_that_takes_the_carrier": "By Löwdin's projections at x = 0.5 and one k-point, which can make like atoms differ, it has 30% on Hf1 (mostly d), 24% on Si1 (mostly p), 11% on N8 (mostly p), 10% on N1 (mostly p) and 7% on N2 (mostly p), and 2% on the half of the atoms that is furthest from the defect.", "bonds_and_near_distances_that_change_most_Å_from_-2_to_-3": ["N4–Hf1 2.340 → 2.654", "N3–Hf1 2.349 → 2.654", "N3–N1 3.709 → 4.000", "N4–N1 3.721 → 4.006", "Hf1–Si1 2.94 → 2.70", "N6–Hf1 2.555 → 2.335", "N5–Hf1 2.530 → 2.328", "N7–N1 3.886 → 4.025", "N7–Hf1 2.025 → 2.108", "Si1–N8 1.755 → 1.837"], "columns": "atom | place at x = 0, in Å from the defect's middle | move to x = 1, in Å | moments at x = 0 and 1, in μB | Bader charges likewise", "nearest_atoms": ["N1 | 1.25 -0.45 -0.01 | 0.10 -0.24 0.00 | 0.00 0.10 | -1.32 -1.32", "Hf1 | -0.54 0.43 0.01 | 0.10 -0.30 -0.01 | 0.00 0.26 | 2.55 2.39", "N2 | 1.93 -1.74 -0.01 | -0.02 -0.28 0.00 | 0.00 0.06 | -1.60 -1.64", "N3 | -0.85 2.23 -1.46 | -0.01 0.06 -0.03 | 0.00 0.01 | -2.28 -2.30", "N4 | -0.85 2.24 1.47 | -0.01 0.06 0.02 | 0.00 0.01 | -2.28 -2.30", "Si1 | 2.36 0.94 -0.01 | -0.22 -0.02 0.00 | 0.00 0.28 | 3.14 2.67", "N5 | -0.79 -1.59 1.51 | 0.01 -0.02 -0.01 | 0.00 0.00 | -2.27 -2.27", "N6 | -0.78 -1.59 -1.53 | 0.01 -0.01 0.01 | 0.00 0.00 | -2.27 -2.27", "N7 | -2.56 0.28 0.00 | 0.02 0.02 0.00 | 0.00 0.01 | -2.23 -2.28", "N8 | 1.86 2.62 -0.01 | 0.10 0.13 0.00 | 0.00 0.10 | -2.37 -2.36"]}, "curves_in_HSE06": {"columns": "x | Q in u½Å | the cell's energy in eV above its own minimum, of Hf_Si–v_Si(-2) | of Hf_Si–v_Si(-3). Brackets mark a point that the curve leaves out, as one charge's electrons are changing their state there or before it, and a dash one that wasn't obtained.", "points": ["-1.21 | -5.98 | 2.626 | –", "-0.91 | -4.52 | 1.422 | (3.189)", "-0.62 | -3.07 | 0.619 | (2.134)", "-0.32 | -1.58 | 0.156 | (1.457)", "0.00 | 0.00 | 0.000 | (1.072)", "0.25 | 1.24 | 0.088 | 0.697", "0.50 | 2.48 | 0.339 | 0.326", "0.75 | 3.71 | 0.736 | 0.084", "1.00 | 4.95 | 1.260 | 0.000", "1.32 | 6.56 | 2.099 | 0.147", "1.65 | 8.19 | 3.099 | 0.599", "2.00 | 9.91 | 4.291 | 1.383", "2.39 | 11.84 | (5.787) | 2.549"]}, "host_crystal": {"primitive_cell_Å": ["0.0000 0.0000 -2.9061", "3.8027 -6.5865 0.0000", "-7.6055 0.0000 0.0000"], "supercell_matrix": [[0, 2, 1], [0, 1, -1], [-4, -1, 0]], "nearest_image_Å": 13.2, "means_over_directions_in_r²SCAN": {"optical_permittivity": 4.02, "static_permittivity": 7.75, "mean_longitudinal_optical_phonon_meV": 130}, "masses_of_one_band_and_valley_in_HSE06": {"electron": {"density_of_states": 0.71, "harmonic_mean": 0.47}, "hole": {"density_of_states": 1.0, "harmonic_mean": 0.96}}}, "notes_on_the_results": {"notes_with_values_in_HSE06_unless_they_name_another_method": ["This Hf_Si–v_Si(-3) lies 1.48 eV above the lowest that was found at that charge, and so is metastable. The level between the two charges' lowest states is at 3.03 eV from the valence band's edge.", "Hf_Si–v_Si(-3) is never the lowest charge (a negative U), by at least 0.23 eV: -2 and -4 are equal at 2.79 eV from the valence band's edge.", "In HSE06, DD-r²SCAN, HISS and r²SCAN the carrier changes its orbital on the defect between the minima. The curves keep to one orbital, so barriers beyond that change are less sure."]}, "run_times": ["HSE06 relaxation and search for lower electronic states in our DFT code, 4 runs (167 atoms): 19 to 90 s each on one H100.", "HSE06 in our DFT code: both charges' relaxations, the points of both curves, and the searches for lower electronic states (167 atoms): 139 s on one H100.", "HSE06 relaxation of the perfect supercell, and band edges in the primitive cell, in our DFT code (168 atoms): 27 s on one H200.", "HSE06 electron–phonon couplings with the band edges in our DFT code (167 atoms): 95 s on one H100.", "DD-r²SCAN in our DFT code: both charges' relaxations, the points of both curves, and the searches for lower electronic states (167 atoms): 188 s on one H100.", "DD-r²SCAN relaxation of the perfect supercell, and band edges in the primitive cell, in our DFT code (168 atoms): 17 s on one H200.", "HISS in our DFT code: both charges' relaxations, the points of both curves, and the searches for lower electronic states (167 atoms): 194 s on one H100.", "HISS relaxation of the perfect supercell, and band edges in the primitive cell, in our DFT code (168 atoms): 37 s on one H200.", "r²SCAN in our DFT code: both charges' relaxations, the points of both curves, and the searches for lower electronic states (167 atoms): 635 s on 32 vCPUs (AMD EPYC 9755).", "r²SCAN relaxation of the perfect supercell, and band edges in the primitive cell, in our DFT code (168 atoms): 12 s on 32 vCPUs (AMD EPYC)."]}